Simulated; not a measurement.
{"formula": "Cs3Ce2AcSe6", "space_group": "C2/m", "property": "orbital make-up of the electronic states", "method": {"name": "r²SCAN+rVV10, with Löwdin's projections of the states", "program": "our DFT code", "known_error": "In our tests on 61 crystals, our DFT code and VASP agreed within 0.05 eV on a centre and 1 point on a share nine times in ten, but another choice of orbitals often changes a share by 10 to 60% of itself, and typically moves a centre by 0.1 eV, or by 0.3 for an early metal's d and 0.7 for a metal's p."}, "notes": ["Our DFT code projects the states on free atoms' orbitals, made orthogonal by Löwdin's method, and our own script averages over energy, so counts and shares are approximate.", "A shell's centre is the mean energy of the middle 80% of its filled states, over all its element's atoms, and its marks are the means around their 10% and 90% points. Its count includes its share of the bonds, so a formally empty shell has one too.", "Energies are from the valence-band top, and states are counted down to −12 eV, or −17 for Cs 5p, Ce 5d, Ac 6d and Se 4p. A shell may have gaps between its marks, so its centre is a mean and needn't be a level. Weight in a distant band can pull a mark far out, and the centre too.", "The shares of the highest filled and the lowest empty state are means over any states that are degenerate with them. Those within 0.3 eV can differ, since a flatter band nearby can outweigh that state.", "The rest of the states lies in shells that aren't named, such as most elements' outer s, or in no orbital, as between the atoms. Most metals' empty p shells aren't projected on, so their neighbours' counts and shares take in part of that weight.", "The empty d shell of Cs isn't projected on, so the other atoms' shares take in part of that weight.", "The d shells of Ce and Ac are wide enough to take in part of the neighbours' states, so their weight in the filled states can be too high.", "The f shell of Ac is empty in the free atom, so its count is mixed in from other states, and its weight in the filled states depends much on the projection.", "These states are calculated without spin–orbit coupling, which would split Ce 4f, Cs 5p and Se 4p.", "The remaining notes are on the crystal's structure and ground state.", "r²SCAN leaves the 4f electron of trivalent Ce at the Fermi level, which can make an insulator a metal. A partly filled 4f shell has several states in r²SCAN, and a calculation can end in one that is up to 0.1 eV per atom above the lowest.", "r²SCAN+rVV10 can choose the wrong magnetic order, or give one to a crystal that really has none."], "caution": "The crystal's structure or ground state is in some doubt; see the notes after the results.", "structure": {"cell": {"a": 7.744, "b": 13.411, "c": 8.717, "beta": 107.23}, "sites": [["Cs", "2a", 0, 0, 0], ["Cs", "4g", 0, 0.3352, 0], ["Ce", "4h", 0, 0.1668, 0.5], ["Ac", "2d", 0, 0.5, 0.5], ["Se", "4i", 0.221, 0, 0.6933], ["Se", "8j", 0.2365, 0.3283, 0.6942]], "relaxed_in": "r²SCAN+rVV10", "starting_structure": "a calculated one from the Alexandria database"}, "values": {"filled_shells": {"Cs 5p": {"electrons_per_atom": 6.0, "centre_eV": -9.31, "lower_mark_eV": -9.6, "upper_mark_eV": -9.1}, "Ce 5d": {"electrons_per_atom": 1.7, "centre_eV": null, "lower_mark_eV": null, "upper_mark_eV": -2.2}, "Ce 4f": {"electrons_per_atom": 1.2, "centre_eV": -0.22, "lower_mark_eV": -1.9, "upper_mark_eV": 0.0}, "Ac 6d": {"electrons_per_atom": 1.8, "centre_eV": null, "lower_mark_eV": null, "upper_mark_eV": -2.2}, "Ac 5f": {"electrons_per_atom": 0.4, "centre_eV": -2.26, "lower_mark_eV": -3.6, "upper_mark_eV": -1.7}, "Se 4p": {"electrons_per_atom": 4.8, "centre_eV": -2.47, "lower_mark_eV": -3.3, "upper_mark_eV": -1.8}}, "shares_within_0.3_eV_of_the_valence_band_top_percent": {"Ce 4f": 99}, "shares_within_0.3_eV_of_the_conduction_band_bottom_percent": {"Ce 4f": 85, "Ce 5d": 5, "Ac 6d": 3, "Se 4p": 2, "the rest": 4}, "shares_of_the_highest_filled_state_percent": {"Ce 4f": 100}, "shares_of_the_lowest_empty_state_percent": {"Ce 5d": 43, "Ac 6d": 23, "Se 4p": 5, "Ce 4f": 1, "the rest": 29}}, "ground_state": {"method": "r²SCAN+rVV10", "program": "our DFT code", "energy_above_hull_meV_per_atom": 3, "magnetic_order": "antiferromagnetic"}, "notes_on_the_results": {"notes": ["Part of Ce 5d lies far down, among the s bands, which pull its lower mark down to −11.5 eV, and can pull its centre too, which comes out at −3.54 eV, so neither is given as a value.", "Part of Ac 6d lies far down, among the s bands, which pull its lower mark down to −12.6 eV, and can pull its centre too, which comes out at −4.04 eV, so neither is given as a value.", "The highest energy at which Cs 5p holds most of the states is −9.10 eV, and the next band begins 5.25 eV above that.", "The remaining notes are on the crystal's structure and ground state.", "Beside the open 4f shell of trivalent Ce, the gap in r²SCAN+rVV10 usually opens at the 4f levels, and one of this size was typically a third of HSE06's in our tests."]}, "run_times": {"this_property": ["Our DFT code, r²SCAN+rVV10 single point with density of states (12 atoms, 48 k-points, 567-point k-mesh for the density of states, spin-polarised): 3.0 min on 16 vCPUs (AMD EPYC)."]}}